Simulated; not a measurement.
{"series": "Selective deposition: ZrCl₄ [zirconium tetrachloride] on each surface", "what_changes": "the surface", "about": "These values are gathered from the members' own records, and the series may have further members that aren't given here. A pair of members is compared in the methods that have both. The methods disagree on it if two put it in opposite orders, each by more than any stated margin, and it's otherwise too close to tell if one is within that margin. Signs are counted likewise. A percentage is null where the mean size is within the margin. Agreement between methods doesn't show that they're right.", "quantities": [{"quantity": "the whole molecule's adsorption energy, in eV", "methods_and_checks": ["Plane-wave PAW DFT on slabs in the DFT code. Learned potentials proposed the structures, r²SCAN+rVV10 converged them, and any other method is a single point on those. Energies have no zero-point terms. The fastest of the searched reactions is taken for each member, by transition-state theory at 250 °C and 10 Pa, so its sort can change along the series. No rate can exceed the gas's collisions with a site. A star marks what is bound to the surface, and an amorphous face is one small patch, whose sites may not be typical. A product can fall back until its by-product leaves, or until a further step uses it up, which is assumed to take a second. An H atom that splits off an arriving molecule on a metal is assumed not to return. This method's transition states missed our check against measurements: r²SCAN+rVV10 put 18 of 19, mostly of small molecules on silicon and metals, lower against the gas than experiments do, and was off by 0.38 eV on average (76% of their mean size, or 3.7 decades in a rate at 250 °C), and rev-vdW-DF2 by 0.30 eV (59%). A second check judged r²SCAN+rVV10's mean errors by pass marks that we fixed beforehand. Its measurements are mostly of small molecules, and its desorptions mostly of weakly bound ones, near 200 K. The 55 free-energy barriers to desorption from metals were 22% off, mostly too high, which passes, but is no better than guessing one value for all (rev-vdW-DF2 was 30% off, mostly too low, and misses). Without Au and Ag r²SCAN+rVV10's error is 32%, which would miss. The 31 on bare oxides and graphite were 18% off, which passes (rev-vdW-DF2 was 29% off, and misses). The 20 prefactors of desorption were 1.5 decades off, mostly too high, which only just passes, but is no better than guessing one value for all. The 16 free-energy barriers to a first reaction on metals were 26% off, mostly too low, which misses (rev-vdW-DF2 was 26% off, mostly too low, and misses). The 14 free-energy barriers to a layer's decomposition on metals were 51% off, mostly too high, which misses, and is no better than guessing one value for all (rev-vdW-DF2 was 50% off, and misses). The worst was four times too high, in a perfect layer that left its fragments no free site, and 3 more layers gave no value. The 10 chances that a precursor reacts at a collision were 4.2 decades off, too high in 8, which misses, and is no better than guessing one value for all (rev-vdW-DF2 was 4.0 decades off, too high in 8, and misses). About half of those references are our estimates from the dose that saturates a face, whereas the calculation is for its best site. The 12 chances that H₂ or CH₄ reacts at a collision with a metal were 1.6 decades off, too high in 12, which passes (rev-vdW-DF2 was 1.0 decades off, too high in 10, and passes). The 43 full layers' densities were 27% off, which misses. On metals the outcome was right for 42 of 43 molecules that react on heating, and 18 of 27 that leave whole, which misses. Another 5 of its slowest cases hadn't ended. No rate was checked for a precursor of Mo, Ru or Hf, on a native oxide, or for any precursor on a layer. These are calculated steps on ideal slabs, and no forecast of whether or where a film grows, even where the methods agree. A rule that we built on such steps called 22 of 50 published cases of selective deposition rightly (44%), where always saying “no selectivity” gets 25."], "members": [{"member": "amorphous HfO₂ with 6.7 OH per nm²", "note": "One of the face's protons moved to, or well towards, another atom under the bound molecule. The binding includes that, and no barrier to it was searched for.", "r²SCAN+rVV10": -2.75, "rev-vdW-DF2": -2.25, "optB88-vdW": -2.45, "HSE06-D3(BJ)": -2.93, "ωB97M-V": -2.85}, {"member": "amorphous SiO₂ with 4.1 OH per nm²", "r²SCAN+rVV10": -1.31, "rev-vdW-DF2": -1.04, "optB88-vdW": -1.28, "HSE06-D3(BJ)": -1.36, "ωB97M-V": -1.42}, {"member": "bare TiN(100)", "r²SCAN+rVV10": -3.87, "rev-vdW-DF2": -3.38, "optB88-vdW": -3.54}, {"member": "bare W(110)", "note": "The bound molecule has a bond far longer than in the gas (Zr–Cl, by 26%), so it's only loosely called whole.", "r²SCAN+rVV10": -3.44, "rev-vdW-DF2": -3.03, "optB88-vdW": -2.9}]}, {"quantity": "the energy of the fastest reaction's top, from the reactants, in eV", "methods_and_checks": ["Plane-wave PAW DFT on slabs in the DFT code. Learned potentials proposed the structures, r²SCAN+rVV10 converged them, and any other method is a single point on those. Energies have no zero-point terms. The fastest of the searched reactions is taken for each member, by transition-state theory at 250 °C and 10 Pa, so its sort can change along the series. No rate can exceed the gas's collisions with a site. A star marks what is bound to the surface, and an amorphous face is one small patch, whose sites may not be typical. A product can fall back until its by-product leaves, or until a further step uses it up, which is assumed to take a second. An H atom that splits off an arriving molecule on a metal is assumed not to return. This method's transition states missed our check against measurements: r²SCAN+rVV10 put 18 of 19, mostly of small molecules on silicon and metals, lower against the gas than experiments do, and was off by 0.38 eV on average (76% of their mean size, or 3.7 decades in a rate at 250 °C), and rev-vdW-DF2 by 0.30 eV (59%). A second check judged r²SCAN+rVV10's mean errors by pass marks that we fixed beforehand. Its measurements are mostly of small molecules, and its desorptions mostly of weakly bound ones, near 200 K. The 55 free-energy barriers to desorption from metals were 22% off, mostly too high, which passes, but is no better than guessing one value for all (rev-vdW-DF2 was 30% off, mostly too low, and misses). Without Au and Ag r²SCAN+rVV10's error is 32%, which would miss. The 31 on bare oxides and graphite were 18% off, which passes (rev-vdW-DF2 was 29% off, and misses). The 20 prefactors of desorption were 1.5 decades off, mostly too high, which only just passes, but is no better than guessing one value for all. The 16 free-energy barriers to a first reaction on metals were 26% off, mostly too low, which misses (rev-vdW-DF2 was 26% off, mostly too low, and misses). The 14 free-energy barriers to a layer's decomposition on metals were 51% off, mostly too high, which misses, and is no better than guessing one value for all (rev-vdW-DF2 was 50% off, and misses). The worst was four times too high, in a perfect layer that left its fragments no free site, and 3 more layers gave no value. The 10 chances that a precursor reacts at a collision were 4.2 decades off, too high in 8, which misses, and is no better than guessing one value for all (rev-vdW-DF2 was 4.0 decades off, too high in 8, and misses). About half of those references are our estimates from the dose that saturates a face, whereas the calculation is for its best site. The 12 chances that H₂ or CH₄ reacts at a collision with a metal were 1.6 decades off, too high in 12, which passes (rev-vdW-DF2 was 1.0 decades off, too high in 10, and passes). The 43 full layers' densities were 27% off, which misses. On metals the outcome was right for 42 of 43 molecules that react on heating, and 18 of 27 that leave whole, which misses. Another 5 of its slowest cases hadn't ended. No rate was checked for a precursor of Mo, Ru or Hf, on a native oxide, or for any precursor on a layer. These are calculated steps on ideal slabs, and no forecast of whether or where a film grows, even where the methods agree. A rule that we built on such steps called 22 of 50 published cases of selective deposition rightly (44%), where always saying “no selectivity” gets 25."], "members": [{"member": "amorphous HfO₂ with 6.7 OH per nm²", "note": "O–H* + ZrCl₄ → O–ZrCl₃* + HCl. A neighbouring proton served, and at the path's end its group hasn't got the reacting group's own in return. One of the face's protons moved to, or well towards, another atom under the bound molecule. The binding includes that, and no barrier to it was searched for.", "r²SCAN+rVV10": -1.67, "optB88-vdW": -1.48, "HSE06-D3(BJ)": -1.86, "ωB97M-V": -1.66}, {"member": "amorphous SiO₂ with 4.1 OH per nm²", "note": "O–H* + ZrCl₄ → O–ZrCl₃* + HCl.", "r²SCAN+rVV10": -0.69, "rev-vdW-DF2": -0.46, "optB88-vdW": -0.68, "HSE06-D3(BJ)": -0.72, "ωB97M-V": -0.69}, {"member": "bare TiN(100)", "note": "ZrCl₄ → ZrCl₃* + Cl*.", "r²SCAN+rVV10": -2.37, "rev-vdW-DF2": -1.97, "optB88-vdW": -2.15}, {"member": "bare W(110)", "note": "ZrCl₄ → ZrCl₃* + Cl*. A path with no barrier was found. The bound molecule has a bond far longer than in the gas (Zr–Cl, by 26%), so it's only loosely called whole."}]}, {"quantity": "the fastest reaction's barrier from the bound molecule, in eV"}, {"quantity": "the fastest reaction's effective free-energy barrier G at 250 °C and 10 Pa, in eV, such that its rate for a site is (kT/h) exp(−G/kT)"}]}